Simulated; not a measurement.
{"formula": "LaInAl", "space_group": "P-6m2", "property": "relaxed structure and formation energy", "method": {"name": "r²SCAN", "program": "dft", "known_error": "On alloys and other crystals with few anions or none in our tests, it missed measured formation enthalpies by 0.05 eV per atom and volumes by 1.5% on average. Its competing phases and elements may have used any of our builds. Put on one zero, their energies agreed within 0.13 meV per atom in nine of ten, but about one magnetic run in fifty ended in another state."}, "notes": ["The hull is built from a list of measured and predicted phases of these elements, in the same method. Most of those were relaxed by a learned potential and then loosely by DFT, which in a few left the potential's cell as it was.", "The states at the Fermi level are averaged over about 0.1 eV.", "The formation energy is relative to double hcp La, tetragonal In and fcc Al.", "Our list of phases has no other structure of this formula, so none was compared."], "caution": "Some of these results are doubtful; see the notes after them.", "values": {"formation_energy_eV_per_atom": -0.588, "energy_above_hull_meV_per_atom": 18, "cohesive_energy_eV_per_atom": 3.9, "band_gap_eV": 0.0, "states_at_fermi_level_per_eV_per_atom": 0.5, "unenhanced_sommerfeld_coefficient_mJ_per_K2_per_mol_of_atoms": 1.18, "density_g_per_cm3": 5.64, "volume_Å3_per_atom": 27.55, "magnetic_order": "none", "dimensions_of_bonding": 3, "is_polar": false, "nearest_neighbours_Å": {"In–Al": 2.65, "La–In": 3.48}, "neighbours": {"La": "6 In at 3.48 Å and 6 Al at 3.48 Å", "In": "3 Al at 2.65 Å and 6 La at 3.48 Å", "Al": "3 In at 2.65 Å and 6 La at 3.48 Å"}, "lowest_mixture_of_other_formulas": [{"formula": "LaAl2", "space_group": "Fd-3m", "share_of_atoms": 0.5, "formation_energy_eV_per_atom": -0.541, "structure_is_from": "the Materials Project"}, {"formula": "LaIn2", "space_group": "Imma", "share_of_atoms": 0.5, "formation_energy_eV_per_atom": -0.67, "structure_is_from": "the Materials Project"}], "energy_above_that_mixture_meV_per_atom": 18}, "structure": {"cell": {"a": 4.597, "c": 4.516}, "sites": [["La", "1a", 0, 0, 0], ["In", "1d", "1/3", "2/3", 0.5], ["Al", "1f", "2/3", "1/3", 0.5]], "relaxed_in": "r²SCAN", "before_relaxation": {"source": "a calculated one from the Alexandria database", "space_group": "P-6m2", "cell": {"a": 4.821, "c": 3.909}, "sites": [["La", "1a", 0, 0, 0], ["In", "1d", "1/3", "2/3", 0.5], ["Al", "1f", "2/3", "1/3", 0.5]]}}, "notes_on_the_results": {"notes": ["DFT reaches this structure both by itself and after a learned potential has taken the relaxation's first steps. No distortion of lower symmetry was looked for, except any that an order of spins or orbitals brings, so the crystal may be unstable against one.", "The crystal's relaxation moved far from the starting structure.", "No lower state came from starting with parallel or opposed spins."]}, "run_times": {"relaxation_and_ground_state": ["The learned potential PET-MAD, first guess at the structure, which DFT may not use (3 atoms): 15 s on 4 vCPUs (Intel Xeon).", "r²SCAN single point, 9 runs: from 6 s (3 atoms, 8×8×8 k-mesh, light settings) to 23 s (6 atoms, 256 k-points, spin-polarised, light settings) on 4 vCPUs (Intel Xeon), summing to 1.9 min.", "r²SCAN relaxation, 4 runs (3 atoms): from 8 s (6×6×6 k-mesh, 2 steps) to 23 s (252 k-points, spin-polarised, 8 steps) on 4 vCPUs (Intel Xeon), summing to 62 s.", "r²SCAN relaxation (3 atoms, 15×15×15 k-mesh, 5 steps): 14 s on 16 vCPUs (Intel Xeon).", "r²SCAN single point with band energies (3 atoms, 9×9×9 k-mesh, bands at 210 k-points): 15 s on 4 vCPUs (Intel Xeon).", "Together these used 18 vCPU-minutes."]}}